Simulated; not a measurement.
{"formula": "Ag6SbBr12", "space_group": "R-3", "property": "Mössbauer parameters", "of": {"nucleus": "121Sb"}, "method": {"name": "r²SCAN+rVV10", "program": "dft", "known_error": "In our tests its isomer shifts missed 16 measured ones by 0.5 mm/s on average, and its quadrupole couplings missed 83 measured ones of various elements, three of them Sb's, by 10% in the median."}, "notes": ["The parameters are for atoms at rest. Velocities are for the γ ray of 37.13 keV. The coupling is eQVzz, for the ground level's tabulated quadrupole moment Q of −543 mb (Stone, IAEA, INDC(NDS)-0833, 2021).", "The isomer shift is against InSb, from the density at the nucleus by a straight line that is fitted to the measured shifts of 16 sites. In our tests that line put InSb itself at +0.47 mm/s, and not at zero. How well it ranks similar crystals hasn't been tested.", "Spin–orbit coupling is left out, which can move the gradients at and beside Sb. In our tests it moved some heavy elements' by next to nothing, and Bi's in Bi₂Se₃ by over half."], "caution": "The crystal's structure or ground state is in some doubt; see the notes after the results.", "structure": {"cell": {"a": 11.816, "c": 13.076}, "sites": [["Ag", "18f", 0.0222, 0.2615, 0.6568], ["Sb", "3a", 0, 0, 0], ["Br", "18f", 0.0079, 0.1895, 0.3776], ["Br", "18f", 0.0007, 0.186, 0.874]], "relaxed_in": "r²SCAN+rVV10", "starting_structure": "a calculated one from the Alexandria database"}, "values": {"sites": {"Sb": {"isomer_shift_mm_per_s": -7.23, "quadrupole_coupling_mm_per_s": -0.65, "Vzz_1e21_V_per_m2": 1.49, "asymmetry": 0, "Vzz_axis": "along c"}}}, "ground_state": {"method": "r²SCAN+rVV10", "program": "dft", "energy_above_hull_meV_per_atom": 40, "magnetic_order": "none"}, "notes_on_the_results": {"notes": ["By Löwdin's projections, Sb's valence shell holds 1.86 s and 2.20 p electrons, of which the p orbital along the axis of Vzz holds 0.72 electrons, and the two across it 0.74 each on average. These counts move charge from anions to cations, so they compare only between sites with like neighbours, and to about 0.03 electron. In our tests an imbalance of under 0.2 electron followed the gradient poorly. In a few test crystals an s electron was worth about −19 mm/s of shift, and a p electron +1.", "The remaining notes are on the crystal's structure and ground state.", "The crystal's relaxation moved far from the starting structure.", "The crystal's strongest bonds, judged by their lengths, formed layers before its relaxation, and now form a three-dimensional network.", "By the formula's charges, there are holes on its Ag or its anions, which r²SCAN+rVV10 may spread too far. So the real crystal may have moments or a gap, as most other salts with such holes do in our calculations."]}, "run_times": {"this_property": ["r²SCAN+rVV10 single point with electric field gradients, 2 runs (19 atoms): 24 s (196 k-points) and 38 s (432 k-points) on 16 vCPUs (Intel Xeon).", "r²SCAN+rVV10 single point (19 atoms, 196 k-points): 12 s on 16 vCPUs (AMD EPYC).", "Together these used 20 vCPU-minutes."]}}